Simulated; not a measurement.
{"formula": "K6Co2O7", "space_group": "P2_1/c", "property": "relaxed structure and formation energy", "method": {"name": "r²SCAN+U (U = 2.3 eV on Co)", "program": "dft", "known_error": "On oxides and halides with a U in our tests, it missed measured formation enthalpies by 0.03 eV per atom and volumes by 1% on average. Its competing phases and elements may have used one too. Put on one zero, their energies agreed within 0.13 meV per atom in nine of ten, but about one magnetic run in fifty ended in another state."}, "notes": ["A learned potential took the relaxation's first steps, and DFT finished it. No distortion of lower symmetry was looked for, except any that an order of spins or orbitals brings, so the crystal may be unstable against one.", "The hull is built from a list of measured and predicted phases of these elements, in the same method. Most of those were relaxed by a learned potential and then loosely by DFT, which in a few left the potential's cell as it was.", "The energies of the metals with a U, and of O₂, F₂ and Cl₂, each have a shift that is fitted to measured formation enthalpies.", "A label such as K1 counts that element's sites, in the structure's order.", "The formation energy is relative to bcc K, Co's fitted energy and O₂'s fitted energy.", "Our list of phases has no other structure of this formula, so none was compared.", "In our tests on oxides, the gap in r²SCAN with a U missed measured ones by 0.5 eV on average, and was about as often too wide as too narrow.", "r²SCAN+U can choose the wrong magnetic order, or give one to a crystal that really has none."], "structure": {"cell": {"a": 6.551, "b": 9.07, "c": 11.023, "beta": 124.07}, "sites": [["K", "4e", 0.0808, 0.204, 0.2134], ["K", "4e", 0.3046, 0.5259, 0.0591], ["K", "4e", 0.4385, 0.1513, 0.0703], ["Co", "4e", 0.1883, 0.6428, 0.6357], ["O", "2a", 0, 0, 0], ["O", "4e", 0.0041, 0.1987, 0.4303], ["O", "4e", 0.2508, 0.5922, 0.8087], ["O", "4e", 0.4658, 0.6655, 0.6428]], "relaxed_in": "r²SCAN+U (U = 2.3 eV on Co)", "before_relaxation": {"source": "a calculated one from the Materials Project", "space_group": "P2_1/c", "cell": {"a": 6.55, "b": 9.085, "c": 11.035, "beta": 124.01}, "sites": [["K", "4e", 0.0769, 0.2015, 0.2115], ["K", "4e", 0.305, 0.5258, 0.0587], ["K", "4e", 0.4331, 0.1505, 0.0688], ["Co", "4e", 0.1906, 0.6442, 0.6366], ["O", "2a", 0, 0, 0], ["O", "4e", 0.002, 0.1971, 0.4289], ["O", "4e", 0.2546, 0.5957, 0.8105], ["O", "4e", 0.4684, 0.6683, 0.6439]]}}, "values": {"formation_energy_eV_per_atom": -1.457, "energy_above_hull_meV_per_atom": 0, "band_gap_eV": 1.89, "gap_is_direct": false, "least_direct_gap_eV": 1.93, "density_g_per_cm3": 2.84, "volume_Å3_per_atom": 18.09, "magnetic_order": "antiferromagnetic", "kind_of_order_is_decided_in_this_method": true, "net_moment_μB_per_formula_unit": 0.0, "dimensions_of_bonding": 3, "is_polar": false, "nearest_neighbours_Å": {"Co–O": 1.77, "K–O": 2.61}, "neighbours": {"K1 and K2": "6 O at 2.61 to 3.25 Å [more O from 3.55 Å]", "K3": "6 O at 2.72 to 3.31 Å [1 more O at 3.63 Å]", "Co": "4 O at 1.77 to 1.84 Å [CoO₄ tetrahedron, angles 104 to 113°]", "O1": "2 Co at 1.84 Å (180° apart) and 4 K (2 at 2.80 and 2 at 2.87 Å)", "O2 and O3": "1 Co at 1.77 to 1.78 Å and 5 K at 2.61 to 3.00 Å", "O4": "1 Co at 1.79 Å and 6 K at 2.73 to 3.31 Å"}, "shortest_distances_of_other_pairs_Å": {"K–Co": 3.26, "K–K": 3.46, "Co–Co": 3.67}, "lowest_mixture_of_other_formulas": [{"formula": "K4CoO4", "space_group": "P-1", "share_of_atoms": 0.6, "formation_energy_eV_per_atom": -1.454, "structure_is_by_analogy": true}, {"formula": "K2CoO3", "space_group": "Cmce", "share_of_atoms": 0.4, "formation_energy_eV_per_atom": -1.427, "structure_is_from": "Alexandria"}], "energy_above_that_mixture_meV_per_atom": -14}, "notes_on_the_results": {"notes": ["Through its 4 O, Co shares a corner with 1 Co (Co–O–Co 180°). That count leaves out K.", "The relaxed crystal is itself among the listed phases, one from the Materials Project, and the Materials Project or the COD lists a sample in its space group.", "Occupations of the d shells' natural orbitals, out of 1 for each spin, with U = 2.3 eV on Co: Co, majority 1.00 × 2, 0.99 × 2, 0.98 and minority 0.45, 0.44, 0.42, 0.34, 0.32.", "The band gap is indirect, from the zone-boundary point k = (0, 0.5, 0) to the zone-boundary point k = (0.5, 0.5, 0). The least direct gap lies at the zone-boundary point k = (0.5, 0.5, 0). Here k is in the reciprocal axes of the conventional cell."]}, "run_times": {"relaxation_and_ground_state": ["The learned potential PET-OMat, first guess at the structure, which DFT may not use (30 atoms): 13 s on 4 vCPUs (AMD EPYC).", "r²SCAN+U single point, 6 runs: from 18 s (30 atoms, 16 k-points, spin-polarised, light settings) to 81 s (60 atoms, 8 k-points, spin-polarised, light settings) on 4 vCPUs, summing to 4.2 min.", "r²SCAN+U single point, 11 runs (spin-polarised): from 16 s (30 atoms, 16 k-points, light settings) to 58 s (30 atoms, 72 k-points) on 16 vCPUs (AMD EPYC), summing to 4.4 min.", "r²SCAN+U single point (30 atoms, 72 k-points, spin-polarised): 3 s on one H100 GPU.", "r²SCAN+U relaxation (30 atoms, 16 k-points, spin-polarised, 4 steps): 4 s on one H100 GPU.", "r²SCAN+U relaxation (30 atoms, 16 k-points, spin-polarised, 4 steps): 29 s on 16 vCPUs (AMD EPYC).", "r²SCAN+U relaxation (30 atoms, 16 k-points, 6 steps): 31 s on 4 vCPUs (Intel Xeon 6975P-C).", "r²SCAN+U single point with band energies, 2 runs (30 atoms, 72 k-points, spin-polarised): 68 s (bands at 21 k-points) and 1.7 min (bands at 58 k-points) on 16 vCPUs (AMD EPYC).", "Together these used 2.4 vCPU-hours and 8 s of an H100."]}}